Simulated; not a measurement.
{"series": "exchange with a surface group, as the crystal changes (reaction: BH₃(g) + H* → BH₂* + H₂(g); face: (110); cover of the other sites: H)", "what_changes": "the crystal", "about": "These values are gathered from the members' own records, and the series may have further members that aren't given here. A pair of members is compared in the methods that have both. The methods disagree on it if two put it in opposite orders, each by more than any stated margin, and it's otherwise too close to tell if one is within that margin. Signs are counted likewise. A percentage is null where the mean size is within the margin. Agreement between methods doesn't show that they're right.", "quantities": [{"quantity": "the reaction energy, in eV", "methods_and_checks": [{"for": ["Ge, at a surface Ge atom"], "about": "Plane-wave PAW DFT on slabs in the DFT code, with no zero-point terms. A learned potential proposed the structures, r²SCAN+rVV10 converged them, and any other method is a single point on those. This sort of step hasn't been checked against measurements. Where 17 of our saddles' energies from the gas were set against experiments, mostly for small molecules on silicon and metals, r²SCAN+rVV10 was off by 0.38 eV on average (70% of their mean size), and too low in 16. On the same structures the error was 0.30 eV (55%) in rev-vdW-DF2, 0.28 eV (51%) in RPBE. RPBE has no dispersion term, so can put a state that dispersion binds, as it does a large adsorbed molecule, far too high. The methods' agreement is therefore also counted without it."}, {"for": ["Si, at a surface Si atom"], "about": "Plane-wave PAW DFT on slabs in the DFT code, with no zero-point terms. A learned potential proposed the structures, r²SCAN+rVV10 converged them, and any other method is a single point on those. This sort of step hasn't been checked against measurements. Where 17 of our saddles' energies from the gas were set against experiments, mostly for small molecules on silicon and metals, r²SCAN+rVV10 was off by 0.38 eV on average (70% of their mean size), and too low in 16. On the same structures the error was 0.30 eV (55%) in rev-vdW-DF2, 0.28 eV (51%) in RPBE. RPBE has no dispersion term, so can put a state that dispersion binds, as it does a large adsorbed molecule, far too high. The methods' agreement is therefore also counted without it. A value “on a cluster” is a hybrid's on the slab, corrected to the named method on a cluster that is cut from it, and so isn't independent of that hybrid's."}], "members": [{"member": "Ge, at a surface Ge atom", "r²SCAN+rVV10": -0.11, "HSE06-D3(BJ)": -0.06, "rev-vdW-DF2": -0.32, "RPBE": -0.08, "ωB97M-V": 0.29}, {"member": "Si, at a surface Si atom", "note": "Its own record lists a doubt.", "r²SCAN+rVV10": 0.05, "CCSD(T) on a cluster": 0.18, "HSE06-D3(BJ)": 0.07, "rev-vdW-DF2": 0.01, "RPBE": 0.21, "ωB97M-V": 0.2}], "agreement": {"margin": 0.03, "all methods but RPBE and CCSD(T) on a cluster": {"on_each_member's_sign": {"agree": 0, "disagree": 1, "too_close_to_tell": 1}, "on_each_pair's_order": {"agree": 0, "disagree": 1}}, "all methods": {"on_each_member's_sign": {"agree": 0, "disagree": 1, "too_close_to_tell": 1}, "on_each_pair's_order": {"agree": 0, "disagree": 1}}, "HSE06-D3(BJ) against r²SCAN+rVV10": {"on_each_member's_sign": {"agree": 2, "disagree": 0}, "on_each_pair's_order": {"agree": 1, "disagree": 0}, "mean_difference": 0.035, "mean_absolute_difference_as_percent_of_the_mean_size": 43.8, "mean_absolute_difference_in_changes_between_members_as_percent_of_their_mean_size": 18.8}, "rev-vdW-DF2 against r²SCAN+rVV10": {"on_each_member's_sign": {"agree": 1, "disagree": 0, "too_close_to_tell": 1}, "on_each_pair's_order": {"agree": 1, "disagree": 0}, "mean_difference": -0.125, "mean_absolute_difference_as_percent_of_the_mean_size": 156.2, "mean_absolute_difference_in_changes_between_members_as_percent_of_their_mean_size": 106.2}, "ωB97M-V against r²SCAN+rVV10": {"on_each_member's_sign": {"agree": 1, "disagree": 1}, "on_each_pair's_order": {"agree": 0, "disagree": 1}, "mean_difference": 0.275, "mean_absolute_difference_as_percent_of_the_mean_size": 343.8, "mean_absolute_difference_in_changes_between_members_as_percent_of_their_mean_size": 156.2}, "RPBE against r²SCAN+rVV10": {"on_each_member's_sign": {"agree": 2, "disagree": 0}, "on_each_pair's_order": {"agree": 1, "disagree": 0}, "mean_difference": 0.095, "mean_absolute_difference_as_percent_of_the_mean_size": 118.7, "mean_absolute_difference_in_changes_between_members_as_percent_of_their_mean_size": 81.2}}}]}